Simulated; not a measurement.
{"formula": "C6H16N2O6P2Pb", "space_group": "C2/c", "property": "relaxed structure and formation energy", "method": {"name": "r²SCAN+rVV10", "program": "dft", "known_error": "On molecular and organic crystals with hydrogen in our tests, none with a Hubbard U, it put 14 formation energies 0.1 eV per atom below their measured enthalpies, and made volumes 5% too small, on average. Its competing phases and elements may have used any of our builds. Put on one zero, their energies agreed within 0.13 meV per atom in nine of ten, but about one magnetic run in fifty ended in another state."}, "notes": ["The values with spin–orbit coupling rest on a further run, with no atom moved. All the others leave it out.", "The hull is built from a list of measured and predicted phases of these elements, in the same method. Most of those were relaxed by a learned potential and then loosely by DFT, which in a few left the potential's cell as it was.", "Without spin–orbit coupling, which lowers free atoms of Tl, Pb, Bi and Po, the cohesive energy is too high.", "The formation energy leaves out zero-point energy, which matters with so much hydrogen.", "An organic compound can lie far above the hull and still keep, since its bonds change only over high barriers.", "The groups are judged by their atoms' distances, and leave out bonds to metals.", "A label such as H1 counts that element's sites, in the structure's order.", "The formation energy is relative to N₂ molecules, H₂ molecules, fcc Pb, graphite, black P (measured enthalpies usually start from red P or else from white P, which lies higher) and O₂ molecules.", "Our list of phases has no other structure of this formula, so none was compared.", "The gap in r²SCAN+rVV10 is typically 20 to 30% too narrow, by our tests.", "With spin–orbit coupling a gap in r²SCAN+rVV10 is usually too narrow, so it needn't be nearer the real one than the gap without."], "values": {"formation_energy_eV_per_atom": -0.694, "energy_above_hull_meV_per_atom": 126, "cohesive_energy_eV_per_atom": 4.35, "band_gap_eV": 4.29, "gap_is_direct": false, "least_direct_gap_eV": 4.37, "density_g_per_cm3": 2.68, "volume_Å3_per_atom": 9.05, "magnetic_order": "none", "formation_energy_with_spin_orbit_eV_per_atom": -0.685, "band_gap_with_spin_orbit_eV": 3.78, "least_direct_gap_with_spin_orbit_eV": 3.82, "covalent_groups_of_non_metals_per_formula_unit": {"C6H16N2O6P2": 1}, "dimensions_of_bonding": 1, "is_polar": false, "nearest_neighbours_Å": {"H–O": 1.03, "H–C": 1.09, "N–C": 1.47, "P–O": 1.51, "Pb–O": 2.47}, "neighbours": {"N": "3 C (1 at 1.47 and 2 at 1.48 Å) and 1 Pb at 2.60 Å", "H1, H2, H3, H4, H5, H7 and H8": "1 C at 1.09 to 1.10 Å", "H6": "1 O at 1.03 Å, facing 1 O at 1.48 Å (O–H···O 177°)", "Pb": "4 O (2 at 2.47 and 2 at 2.60 Å) and 2 N at 2.60 Å", "C1": "2 H at 1.09 and 1.10 Å (107° apart), 1 N at 1.48 Å and 1 C at 1.51 Å (N–C–C 112°)", "C2": "3 H (2 at 1.09 and 1 at 1.10 Å) and 1 N at 1.47 Å", "C3": "2 H at 1.09 and 1.10 Å (108° apart), 1 N at 1.48 Å and 1 P at 1.82 Å (N–C–P 115°)", "P": "3 O (1 at 1.51, 1 at 1.52 and 1 at 1.58 Å) and 1 C at 1.82 Å", "O1": "1 P at 1.52 Å and 2 Pb at 2.47 and 2.60 Å", "O2": "1 H at 1.03 Å and 1 P at 1.58 Å", "O3": "1 H at 1.48 Å (bonded to another atom) and 1 P at 1.51 Å"}, "lowest_mixture_of_other_formulas": [{"formula": "CH4", "space_group": "I-43m", "share_of_atoms": 0.379, "formation_energy_eV_per_atom": -0.258, "structure_is_from": "the Materials Project"}, {"formula": "(NH4)4P2O7", "space_group": "C2/c", "share_of_atoms": 0.3, "formation_energy_eV_per_atom": -1.087, "structure_is_from": "the Materials Project"}, {"formula": "Pb2P2O7", "space_group": "P-1", "share_of_atoms": 0.159, "formation_energy_eV_per_atom": -2.182, "structure_is_from": "the Materials Project"}, {"formula": "C", "share_of_atoms": 0.106}, {"formula": "PbP6N12H4", "space_group": "Fmm2", "share_of_atoms": 0.032, "formation_energy_eV_per_atom": -0.536, "structure_is_by_analogy": true}, {"formula": "(NH4)4P4O12", "space_group": "Cmce", "share_of_atoms": 0.025, "formation_energy_eV_per_atom": -1.334, "structure_is_from": "the Materials Project"}], "energy_above_that_mixture_meV_per_atom": 126}, "measured": ["Measured at 100 K: a = 17.202 Å, b = 8.875 Å, c = 8.271 Å and β = 105.01° (Mao et al., Journal of the Chemical Society, Dalton Transactions, 2002; COD 7011979). The relaxed volume is 2.1% smaller. In the measured cell, the relaxed fractional coordinates put every atom but H within 0.07 Å of its measured place, and every H within 0.23 Å. A measured place of H is often rough, above all where it was found with X-rays, which hardly see H and put it too near the atom that it is bonded to.", "Measured: volume 9.24 Å³/atom (100 K, diffraction)."], "structure": {"cell": {"a": 17.148, "b": 8.774, "c": 8.237, "beta": 105.54}, "sites": [["N", "8f", 0.0888, 0.2428, 0.3476], ["H", "8f", 0.0505, 0.1191, 0.1228], ["H", "8f", 0.0479, 0.2036, 0.5646], ["H", "8f", 0.0722, 0.0056, 0.3055], ["H", "8f", 0.1386, 0.3091, 0.5992], ["H", "8f", 0.1398, 0.1085, 0.5649], ["H", "8f", 0.1934, 0.1523, 0.945], ["H", "8f", 0.204, 0.1628, 0.3305], ["H", "8f", 0.1998, 0.3559, 0.3927], ["Pb", "4e", 0, 0.4834, 0.25], ["C", "8f", 0.0443, 0.113, 0.2509], ["C", "8f", 0.1048, 0.2138, 0.5299], ["C", "8f", 0.1671, 0.2672, 0.3078], ["P", "8f", 0.1585, 0.3372, 0.0955], ["O", "8f", 0.0822, 0.4339, 0.0505], ["O", "8f", 0.1425, 0.1985, 0.9694], ["O", "8f", 0.236, 0.4183, 0.0962]], "relaxed_in": "r²SCAN+rVV10", "before_relaxation": {"source": "a measured one from the Crystallography Open Database", "space_group": "C2/c", "cell": {"a": 17.202, "b": 8.875, "c": 8.271, "beta": 105.01}, "sites": [["N", "8f", 0.0874, 0.2428, 0.3458], ["H", "8f", 0.0498, 0.1166, 0.137], ["H", "8f", 0.0518, 0.2017, 0.5559], ["H", "8f", 0.0695, 0.0201, 0.3016], ["H", "8f", 0.1294, 0.3018, 0.5885], ["H", "8f", 0.1351, 0.1281, 0.5593], ["H", "8f", 0.1892, 0.1692, 0.9612], ["H", "8f", 0.1959, 0.1733, 0.3233], ["H", "8f", 0.1967, 0.3404, 0.3845], ["Pb", "4e", 0, 0.4765, 0.25], ["C", "8f", 0.0447, 0.1128, 0.251], ["C", "8f", 0.1022, 0.2163, 0.5285], ["C", "8f", 0.166, 0.2672, 0.3065], ["P", "8f", 0.1572, 0.3331, 0.0931], ["O", "8f", 0.0809, 0.4279, 0.0474], ["O", "8f", 0.1455, 0.1953, 0.9742], ["O", "8f", 0.2337, 0.4188, 0.094]]}}, "notes_on_the_results": {"notes": ["DFT reaches this structure both by itself and after a learned potential has taken the relaxation's first steps. No distortion of lower symmetry was looked for, except any that an order of spins or orbitals brings, so the crystal may be unstable against one.", "Through its 2 N and 4 O, Pb shares edges with 2 Pb, and corners with 4 P. Through its 3 O, P shares corners with 2 Pb. That count leaves out C.", "The strongest bonds, judged by their lengths, form chains, and the shortest contact between those is H–O at 1.48 Å. Between atoms other than H it is O–O at 2.51 Å.", "No moments survive from a start with parallel spins.", "The band gap is indirect, from Γ to the zone-boundary point k = (1, 0, 0). The least direct gap lies at a point near k = (0.66, 0, −0.03). Here k is in the reciprocal axes of the conventional cell."]}, "run_times": {"relaxation_and_ground_state": ["The learned potential PET-MAD, first guess at the structure, which DFT may not use (66 atoms): 36 s on 4 vCPUs (AMD EPYC).", "r²SCAN+rVV10 single point, 3 runs (66 atoms): from 8 s (15 k-points) to 16 s (24 k-points, spin-polarised) on 16 vCPUs (AMD EPYC), summing to 39 s.", "r²SCAN+rVV10 relaxation, 4 runs (66 atoms): from 20 s (15 k-points, 7 steps) to 31 s (24 k-points, 12 steps) on 16 vCPUs (AMD EPYC), summing to 93 s.", "r²SCAN+rVV10 single point with band energies, 2 runs (66 atoms, 24 k-points): 21 s (bands at 29 k-points) and 24 s (bands at 54 k-points) on 16 vCPUs (AMD EPYC).", "r²SCAN+rVV10+SOC single point with band energies, 2 runs (66 atoms, 15 k-points): 33 s (bands at 11 k-points) and 34 s (with a search for the band edges over many further k-points) on 16 vCPUs (AMD EPYC).", "Together these used 67 vCPU-minutes."]}}